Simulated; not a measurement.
{"property": "energy of a planar fault", "host": "Os", "host_structure": "hcp", "fault": "I1 stacking fault on (0 0 0 1)", "series": ["The I1 stacking fault on (0 0 0 1) in hcp crystals", "Planar faults in hcp Os"], "definition": "The energy is the excess over the perfect crystal, for each unit of the fault's area.", "method": "r²SCAN, with plane waves and PAW, in a periodic cell of 11 atoms with no vacuum, and one fault in its 24 Å. The stacking defines the structure, so none was searched for. The atoms and the cell relaxed along the normal, keeping the threefold symmetry. The plane waves faded out smoothly about a cutoff of 540 eV, with Gaussian smearing of 0.2 eV, and energies are taken to zero width. It was relaxed on 22×22×3 (generalised) k-points, and its energy is on 41×41×5 (generalised). The DFT code's search for lower electronic states ran on each final structure, and included magnetic ones. PBEsol, RPBE and LDA repeated it as single points on r²SCAN's structures, at 330, 330 and 330 eV. The structures were scaled by 0.997 for PBEsol, 1.010 for RPBE and 0.992 for LDA, which brings the pure host to that functional's own volume. There is no spin–orbit coupling, and no vibration or temperature. Neighbours are listed out to 3.26 Å, or to 1.22 times the nearest one's distance if that is more.", "known_errors": "Against measured intrinsic faults in eight fcc metals, three of them from compilations, the median error was 7% (11 mJ/m²) in r²SCAN, 9% in PBEsol and 21% in RPBE. Other stackings weren't checked, nor any hcp metal but Co. Cells half as long again moved 14 faults' energies by 1.2 mJ/m² (0.5%) on average, and at most by 9 (2.5%). A metal's expansion is an estimate, corrected by the finer mesh's stress and a guessed stiffness, and can differ by 0.05 Å from its relaxed structure's.", "fault_energy_mJ_per_m2": {"r2SCAN": 426, "PBEsol": 410, "RPBE": 379, "LDA": 417}, "agreement": "The methods agree on the sign. They span 47, or 12% of their mean size.", "at_the_fault_r2SCAN": {"energy_for_each_cell_of_the_plane_meV": 172.7, "area_of_that_cell_ang2": 6.49, "on_the_coarser_mesh_mJ_per_m2": 429, "expansion_along_the_normal_ang": 0.04, "before_relaxing_mJ_per_m2": 487, "layers_by_cubic_or_hexagonal_stacking": "hhhhhchhhhh", "nearest_inequivalent_atoms": [{"element": "Os", "height_ang": -4.33, "stacking": "hexagonal", "neighbours_ang": "3 Os at 2.657, 3 Os at 2.677, 6 Os at 2.738", "bader_charge_e": 0.02}, {"element": "Os", "height_ang": -2.2, "stacking": "hexagonal", "neighbours_ang": "3 Os at 2.657, 3 Os at 2.706, 6 Os at 2.738", "bader_charge_e": 0.0}, {"element": "Os", "height_ang": 0.0, "stacking": "cubic", "neighbours_ang": "6 Os at 2.706, 6 Os at 2.738", "bader_charge_e": -0.02}]}, "perfect_crystal_r2SCAN": {"space_group": "P6_3/mmc (194)", "unstrained_cell_to_which_the_indices_refer": {"a_ang": 2.738, "b_ang": 2.738, "c_ang": 4.318, "alpha": 90.0, "beta": 90.0, "gamma": 120.0}, "bulk_modulus_at_fixed_shape_and_sites_GPa": 427, "atoms": [{"element": "Os", "neighbours_ang": "6 Os at 2.676, 6 Os at 2.738", "bader_charge_e": 0.0}]}, "structure_r2SCAN": {"space_group": "R-3m (166)", "cell_ang": [[2.738, 0.0, 0.0], [1.369, 2.371, 0.0], [-1.369, 0.79, 23.787]], "atoms_ang": ["Os 0.000 0.000 -0.020", "Os 1.369 0.790 2.135", "Os 1.369 2.371 4.302", "Os 1.369 0.790 6.462", "Os 1.369 2.371 8.598", "Os 1.369 0.790 10.794", "Os 0.000 1.581 12.990", "Os 1.369 0.790 15.125", "Os 0.000 1.581 17.286", "Os 1.369 0.790 19.453", "Os 0.000 1.581 21.608"]}, "run_times": ["r²SCAN relaxation of the perfect crystal, in the DFT code (2 atoms): 24 s on 8 vCPUs (AMD EPYC).", "r²SCAN relaxation of a fault, with single points of it and of the perfect crystal, in the DFT code (11 atoms): 496 s on 16 vCPUs (Intel Xeon).", "PBEsol search for the perfect crystal's volume, in the DFT code (2 atoms): 12 s on 8 vCPUs (AMD EPYC).", "PBEsol single points on r²SCAN's structures, in the DFT code (11 atoms): 198 s on 16 vCPUs (Intel Xeon).", "RPBE search for the perfect crystal's volume, in the DFT code (2 atoms): 15 s on 8 vCPUs (AMD EPYC).", "RPBE single points on r²SCAN's structures, in the DFT code (11 atoms): 111 s on 16 vCPUs (Intel Xeon).", "LDA search for the perfect crystal's volume, in the DFT code (2 atoms): 12 s on 8 vCPUs (AMD EPYC).", "LDA single points on r²SCAN's structures, in the DFT code (11 atoms): 91 s on 16 vCPUs (AMD EPYC)."]}